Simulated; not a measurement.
{"formula": "Zr3Sn2", "space_group": "P4/mbm", "property": "orbital make-up of the electronic states", "method": {"name": "r²SCAN, with Löwdin's projections of the states", "program": "our DFT code", "known_error": "In our tests on 61 crystals, our DFT code and VASP agreed within 0.05 eV on a centre and 1 point on a share nine times in ten, but another choice of orbitals often changes a share by 10 to 60% of itself, and typically moves a centre by 0.1 eV, or by 0.3 for an early metal's d and 0.7 for a metal's p."}, "notes": ["Our DFT code projects the states on free atoms' orbitals, made orthogonal by Löwdin's method, and our own script averages over energy, so counts and shares are approximate.", "A shell's centre is the mean energy of the middle 80% of its filled states, over all its element's atoms, and its marks are the means around their 10% and 90% points. Its count includes its share of the bonds, so a formally empty shell has one too.", "Energies are from the Fermi level, and states are counted down to −17 eV. A shell may have gaps between its marks, so its centre is a mean and needn't be a level. Weight in a distant band can pull a mark far out, and the centre too.", "Densities of states are of both spins, and are converged to about 5%, except beside narrow peaks and in dips. Those at the Fermi level are averaged over about 0.1 eV, so beside a steep edge they take in its tail.", "The rest of the states lies in shells that aren't named, such as most elements' outer s, or in no orbital, as between the atoms. Most metals' empty p shells aren't projected on, so their neighbours' counts and shares take in part of that weight.", "These states are calculated without spin–orbit coupling, which would split Sn 5p."], "structure": {"cell": {"a": 7.665, "c": 3.887}, "sites": [["Zr", "2a", 0, 0, 0], ["Zr", "4h", 0.1673, 0.6673, 0.5], ["Sn", "4g", 0.3653, 0.8653, 0]], "relaxed_in": "r²SCAN", "starting_structure": "a calculated one from the Alexandria database"}, "values": {"filled_shells": {"Zr 4d": {"electrons_per_atom": 3.1, "centre_eV": -1.49, "lower_mark_eV": -4.8, "upper_mark_eV": -0.2}, "Sn 5s": {"electrons_per_atom": 1.3, "centre_eV": -7.96, "lower_mark_eV": -9.4, "upper_mark_eV": -5.3}, "Sn 5p": {"electrons_per_atom": 2.9, "centre_eV": -2.77, "lower_mark_eV": -5.2, "upper_mark_eV": -1.2}}, "states_at_the_fermi_level_per_eV_per_atom": 0.79, "mean_states_per_eV_per_atom_in_ranges_from_the_fermi_level": {"−1.5 to 0 eV": 0.89, "−0.3 to 0 eV": 1.02, "0 to 0.3 eV": 0.61, "0 to 1.5 eV": 0.51}, "shares_at_the_fermi_level_percent": {"Zr 4d": 84, "Sn 5p": 7, "the rest": 9}, "states_at_the_fermi_level_per_eV_per_atom_of_its_element": {"Zr 4d": 1.11, "Sn 5s": 0.008, "Sn 5p": 0.14}}, "ground_state": {"method": "r²SCAN", "program": "our DFT code", "energy_above_hull_meV_per_atom": 65, "magnetic_order": "none"}, "notes_on_the_results": {"notes": ["Within 1.5 eV of the Fermi level the density of states, per eV and atom and averaged over about 0.1 eV, is highest (1.30) at −0.80 eV. It stays above half of that from −1.23 to +0.13 eV. Within 1.5 eV of the Fermi level it is lowest (0.28) at +0.85 eV."]}, "run_times": {"this_property": ["Our DFT code, r²SCAN single point with density of states (10 atoms, 225 k-points, 1,377-point k-mesh for the density of states): 15 s on 16 vCPUs (AMD EPYC)."]}}